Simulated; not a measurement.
{"formula": "HfZrCSe", "space_group": "P6_3mc", "property": "relaxed structure and formation energy", "method": {"name": "r²SCAN", "program": "dft", "known_error": "On compounds other than oxides and halides in our tests, it missed measured formation enthalpies by 0.06 eV per atom and volumes by 1.6% on average. Its competing phases and elements may have used any of our builds. Put on one zero, their energies agreed within 0.13 meV per atom in nine of ten, but about one magnetic run in fifty ended in another state."}, "notes": ["A learned potential took the relaxation's first steps, and DFT finished it. No distortion of lower symmetry was looked for, except any that an order of spins or orbitals brings, so the crystal may be unstable against one.", "The values with spin–orbit coupling rest on a further run, with no atom moved. All the others leave it out.", "The hull is built from a list of measured and predicted phases of these elements, in the same method. Most of those were relaxed by a learned potential and then loosely by DFT, which in a few left the potential's cell as it was.", "In our tests the cohesive energies of 22 transition metals missed by 0.4 eV per atom on average, and a compound carries its elements' errors in proportion.", "The states at the Fermi level are averaged over about 0.1 eV.", "Our list of phases has no other structure of this formula, so none was compared."], "structure": {"cell": {"a": 3.459, "c": 12.493}, "sites": [["Hf", "2b", "1/3", "2/3", 0], ["Zr", "2b", "1/3", "2/3", 0.3099], ["C", "2a", 0, 0, 0.4089], ["Se", "2b", "1/3", "2/3", 0.653]], "relaxed_in": "r²SCAN", "before_relaxation": {"source": "a calculated one from the Open Quantum Materials Database", "space_group": "P6_3mc", "cell": {"a": 3.458, "c": 12.58}, "sites": [["Hf", "2b", "1/3", "2/3", 0], ["Zr", "2b", "1/3", "2/3", 0.3095], ["C", "2a", 0, 0, 0.4089], ["Se", "2b", "1/3", "2/3", 0.6526]]}}, "values": {"formation_energy_eV_per_atom": -1.352, "energy_above_hull_meV_per_atom": 0, "cohesive_energy_eV_per_atom": 6.9, "band_gap_eV": 0.0, "states_at_fermi_level_per_eV_per_atom": 0.16, "unenhanced_sommerfeld_coefficient_mJ_per_K2_per_mol_of_atoms": 0.37, "density_g_per_cm3": 9.25, "volume_Å3_per_atom": 16.18, "magnetic_order": "none", "formation_energy_with_spin_orbit_eV_per_atom": -1.35, "band_gap_with_spin_orbit_eV": 0.0, "states_at_fermi_level_with_spin_orbit_per_eV_per_atom": 0.16, "dimensions_of_bonding": 3, "is_polar": true, "nearest_neighbours_Å": {"Hf–C": 2.3, "Zr–C": 2.35, "Hf–Se": 2.76}, "neighbours": {"Hf": "3 C at 2.30 Å, 3 Se at 2.76 Å, 3 Zr at 3.10 Å and 6 Hf at 3.46 Å [HfC₃Se₃ octahedron, angles 77 to 98°]", "Zr": "3 C at 2.35 Å, 3 Se at 2.80 Å, 3 Hf at 3.10 Å and 6 Zr at 3.46 Å [ZrC₃Se₃ octahedron, angles 76 to 95°]", "C": "3 Hf at 2.30 Å and 3 Zr at 2.35 Å", "Se": "3 Hf at 2.76 Å and 3 Zr at 2.80 Å"}, "lowest_mixture_of_other_formulas": [{"formula": "HfZr3C2Se2", "space_group": "P3m1", "share_of_atoms": 0.5, "formation_energy_eV_per_atom": -1.37, "structure_is_from": "OQMD"}, {"formula": "Hf3ZrC2Se2", "space_group": "P3m1", "share_of_atoms": 0.5, "formation_energy_eV_per_atom": -1.329, "structure_is_from": "OQMD"}], "energy_above_that_mixture_meV_per_atom": -2}, "notes_on_the_results": {"notes": ["Through its 3 C and 3 Se, Hf shares a face with 1 Zr, edges with 6 Hf and 3 Zr, and corners with 9 Zr. Through its 3 C and 3 Se, Zr shares a face with 1 Hf, edges with 3 Hf and 6 Zr, and corners with 9 Hf.", "The formation energy is relative to hcp Hf, ω-Zr (lower in r²SCAN than its usual form), graphite and trigonal Se.", "The relaxed crystal is itself among the listed phases, one from OQMD.", "No lower state came from starting with parallel spins.", "Its electrons could fill whole bands, but these overlap the next by at least 0.94 eV."]}, "run_times": {"relaxation_and_ground_state": ["The learned potential PET-MAD, first guess at the structure, which DFT may not use (8 atoms): 12 s on 4 vCPUs (Intel Xeon).", "r²SCAN single point, 5 runs (8 atoms): from 10 s (300 k-points, light settings) to 15 s (300 k-points, spin-polarised, light settings) on 4 vCPUs (AMD EPYC), summing to 62 s.", "r²SCAN relaxation (8 atoms, 363 k-points, 6 steps): 23 s on 4 vCPUs (AMD EPYC).", "r²SCAN single point with band energies (8 atoms, 484 k-points, bands at 180 k-points): 37 s on 4 vCPUs (AMD EPYC).", "r²SCAN single point with density of states (8 atoms, 243 k-points, 1,944-point k-mesh for the density of states): 23 s on 4 vCPUs (AMD EPYC).", "r²SCAN+SOC single point with density of states (8 atoms, 243 k-points, 1,944-point k-mesh for the density of states): 29 s on 16 vCPUs (AMD EPYC).", "Together these used 18 vCPU-minutes."]}}